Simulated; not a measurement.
{"formula": "C8H14N4NiO8", "space_group": "C2/c", "property": "orbital make-up of the electronic states", "method": {"name": "r²SCAN+rVV10, with Löwdin's projections of the states", "program": "our DFT code", "known_error": "In our tests on 61 crystals, our DFT code and VASP agreed within 0.05 eV on a centre and 1 point on a share nine times in ten, but another choice of orbitals often changes a share by 10 to 60% of itself, and typically moves a centre by 0.1 eV, or by 0.3 for an early metal's d and 0.7 for a metal's p."}, "notes": ["Our DFT code projects the states on free atoms' orbitals, made orthogonal by Löwdin's method, and our own script averages over energy, so counts and shares are approximate.", "A shell's centre is the mean energy of the middle 80% of its filled states, over all its element's atoms, and its marks are the means around their 10% and 90% points. Its count includes its share of the bonds, so a formally empty shell has one too.", "Energies are from the valence-band top, and states are counted down to −12 eV. A shell may have gaps between its marks, so its centre is a mean and needn't be a level. Weight in a distant band can pull a mark far out, and the centre too.", "The shares of the highest filled and the lowest empty state are means over any states that are degenerate with them. Those within 0.3 eV can differ, since a flatter band nearby can outweigh that state.", "The rest of the states lies in shells that aren't named, such as most elements' outer s, or in no orbital, as between the atoms. Most metals' empty p shells aren't projected on, so their neighbours' counts and shares take in part of that weight.", "The remaining notes are on the crystal's structure and ground state.", "Without a U, the gap in r²SCAN+rVV10 of a compound with moments on an open d shell can be several times too narrow.", "r²SCAN+rVV10 can choose the wrong magnetic order, or give one to a crystal that really has none."], "caution": "Some of these results are doubtful; see the notes after them.", "values": {"filled_shells": {"Ni 3d": {"electrons_per_atom": 8.3, "centre_eV": -1.15, "lower_mark_eV": -4.3, "upper_mark_eV": -0.2}, "C 2p": {"electrons_per_atom": 2.3, "centre_eV": -5.74, "lower_mark_eV": -9.5, "upper_mark_eV": -1.0}, "O 2p": {"electrons_per_atom": 4.9, "centre_eV": -4.18, "lower_mark_eV": -8.2, "upper_mark_eV": -1.1}, "N 2p": {"electrons_per_atom": 3.5, "centre_eV": -5.38, "lower_mark_eV": -10.2, "upper_mark_eV": -1.6}, "H 1s": {"electrons_per_atom": 0.5, "centre_eV": -7.24, "lower_mark_eV": -9.4, "upper_mark_eV": -4.2}}, "shares_within_0.3_eV_of_the_valence_band_top_percent": {"Ni 3d": 60, "O 2p": 21, "C 2p": 8, "N 2p": 8, "H 1s": 1, "the rest": 3}, "shares_within_0.3_eV_of_the_conduction_band_bottom_percent": {"C 2p": 42, "Ni 3d": 30, "N 2p": 16, "O 2p": 6, "H 1s": 1, "the rest": 5}, "shares_of_the_highest_filled_state_percent": {"Ni 3d": 41, "N 2p": 25, "O 2p": 21, "C 2p": 5, "H 1s": 1, "the rest": 7}, "shares_of_the_lowest_empty_state_percent": {"C 2p": 50, "Ni 3d": 21, "N 2p": 16, "O 2p": 5, "H 1s": 2, "the rest": 6}, "other_spins_edge_below_the_valence_band_top_eV": 0.12, "other_spins_edge_above_the_conduction_band_bottom_eV": 0.1, "top_and_bottom_have_opposite_spins": true}, "structure": {"cell": {"a": 13.268, "b": 6.986, "c": 12.797, "beta": 109.07}, "sites": [["Ni", "4e", 0, 0.036, 0.25], ["C", "8f", 0.1473, 0.0265, 0.9759], ["C", "8f", 0.1607, 0.44, 0.5402], ["C", "8f", 0.1641, 0.4928, 0.939], ["C", "8f", 0.2462, 0.0894, 0.37], ["O", "8f", 0.0482, 0.2378, 0.1593], ["O", "8f", 0.0535, 0.1757, 0.6687], ["O", "8f", 0.0859, 0.4685, 0.8518], ["O", "8f", 0.2466, 0.1689, 0.2803], ["N", "8f", 0.1482, 0.0336, 0.3792], ["N", "8f", 0.2343, 0.0465, 0.0647], ["H", "8f", 0.0076, 0.2883, 0.6645], ["H", "8f", 0.0089, 0.3579, 0.1592], ["H", "8f", 0.0723, 0.0652, 0.9867], ["H", "8f", 0.0843, 0.4, 0.5463], ["H", "8f", 0.1233, 0.2565, 0.2043], ["H", "8f", 0.1271, 0.2243, 0.6999], ["H", "8f", 0.2283, 0.0861, 0.1398]], "relaxed_in": "r²SCAN+rVV10", "starting_structure": "a measured one from the Crystallography Open Database"}, "ground_state": {"method": "r²SCAN+rVV10", "program": "our DFT code", "energy_above_hull_meV_per_atom": 106, "magnetic_order": "ferromagnetic", "kind_of_order_is_decided_in_this_method": false}, "notes_on_the_results": {"notes": ["What a shell has below the lowest energy that is counted, as in the 2s bands of N, O and F, is left out, so its count can be short. That limit may run through a band here, so the marks and centres of N 2p may depend on it.", "The remaining notes are on the crystal's structure and ground state.", "Its volume ends 6% smaller than in the measured structure from which it began. The calculation leaves out thermal and zero-point expansion.", "The magnetic order is undecided, since the lowest states are too close to rank with confidence.", "The gap depends on the order: in r²SCAN+rVV10 and on the same k-points, another state, with opposed spins and no net moment, has a gap that is 0.08 eV wider."]}, "run_times": {"this_property": ["Our DFT code, r²SCAN+rVV10 single point with density of states (70 atoms, 48 k-points, 405-point k-mesh for the density of states, spin-polarised): 8.1 min on 16 vCPUs (Intel Xeon)."]}}